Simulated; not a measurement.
{"formula": "Cr2VS4", "space_group": "Pbam", "property": "magnetic ground state among collinear orders", "method": {"name": "r²SCAN", "program": "dft", "known_error": "On metals of V to Ni other than oxides and halides in our tests, it told rightly whether a magnet has a net moment or is an antiferromagnet in 82 of 96, made strong magnets' net moments 14% too large on average, and gave moments to 13 of 22 that have no magnetic order. Its competing phases and elements may have used any of our builds. Put on one zero, their energies agreed within 0.13 meV per atom in nine of ten, but about one magnetic run in fifty ended in another state."}, "notes": ["The moments are spins alone, and a site's is that within a sphere whose radius is about 0.4 of its atom's shortest bond.", "Plain r²SCAN's moments in the antiferromagnetic metals that we tested were about right where the measured ones are large, but 1 to 2 μB too high where those are about 2 μB or less. Plain r²SCAN also gives moments, small or large, to many metals that have no magnetic order.", "Without a U, r²SCAN can turn an insulating sulfide or selenide with moments into a metal, as r²SCAN did GaV₄S₈ in our tests, though most such metals had no gap in HSE06 either."], "caution": "Some of these results are doubtful; see the notes after them.", "structure": {"cell": {"a": 5.756, "b": 12.076, "c": 3.402}, "sites": [["Cr", "4g", 0.0088, 0.2537, 0], ["V", "2b", 0, 0, 0.5], ["S", "4g", 0.2277, 0.9075, 0], ["S", "4h", 0.2452, 0.6661, 0.5]], "relaxed_in": "r²SCAN", "starting_structure": "a calculated one from the Alexandria database"}, "values": {"magnetic_order": "antiferromagnetic", "kind_of_order_is_decided_in_this_method": true, "net_moment_μB_per_formula_unit": 0.0, "site_moments_μB": {"Cr": [2.7, -2.7], "V": [1.97, -1.97]}, "list_of_orders": [{"order": "the ground state's order (spins opposed in all of the Cr–Cr pairs at 2.95 Å, half of the Cr–V pairs at 4.47 Å, half at 4.50 Å, none of the Cr–Cr pairs at 4.53 Å, none at 5.83 Å and all of the V–V pairs at 6.73 Å)", "energy_meV_per_magnetic_atom": -18.4}, {"order": "spins opposed in all of the Cr–Cr pairs at 2.95 Å, half of the Cr–V pairs at 4.47 Å, half at 4.50 Å, none of the Cr–Cr pairs at 4.53 Å, none at 5.83 Å and none of the V–V pairs at 6.73 Å", "energy_meV_per_magnetic_atom": -18.0}, {"order": "spins opposed in all of the Cr–Cr pairs at 2.95 Å, half of the Cr–V pairs at 4.47 Å, half at 4.50 Å, none of the Cr–Cr pairs at 4.53 Å, all at 5.83 Å and all of the V–V pairs at 6.73 Å", "energy_meV_per_magnetic_atom": -15.3}, {"order": "parallel spins", "energy_meV_per_magnetic_atom": 0}, {"order": "Cr opposed to V (spins opposed in none of the Cr–Cr pairs at 2.95 Å, all of the Cr–V pairs at 4.47 Å, all at 4.50 Å, none of the Cr–Cr pairs at 4.53 Å, none at 5.83 Å and none of the V–V pairs at 6.73 Å)", "energy_meV_per_magnetic_atom": 41}]}, "ground_state": {"method": "r²SCAN", "program": "dft", "energy_above_hull_meV_per_atom": 70}, "notes_on_the_results": {"notes": ["By their coarse meshes of k-points, the list's energies can be several meV off.", "The crystal lies 70 meV per atom above another structure of this formula, one from the Materials Project in space group C2/m.", "Spins are opposed in all of the Cr–Cr pairs at 2.88 Å and in all at 3.40 Å.", "This is the lowest state found from 25 collinear starts. The list's distances and energies, per Cr or V atom, are from rougher runs with fewer k-points, on the structure relaxed from parallel spins. With the two compared states relaxed and with the full k-points, this state lies 44 meV per Cr or V atom below parallel spins. The list leaves out further states, from −14.4 up.", "In its magnetic order, a distortion shifts atoms by up to 0.05 Å, which is averaged out in the structure that is given."]}}